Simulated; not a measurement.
{"formula": "ZnBeTe2", "space_group": "R3m", "property": "orbital make-up of the electronic states", "method": {"name": "r²SCAN+rVV10, with Löwdin's projections of the states", "program": "our DFT code", "known_error": "In our tests on 61 crystals, our DFT code and VASP agreed within 0.05 eV on a centre and 1 point on a share nine times in ten, but another choice of orbitals often changes a share by 10 to 60% of itself, and typically moves a centre by 0.1 eV, or by 0.3 for an early metal's d and 0.7 for a metal's p."}, "notes": ["Our DFT code projects the states on free atoms' orbitals, made orthogonal by Löwdin's method, and our own script averages over energy, so counts and shares are approximate.", "A shell's centre is the mean energy of the middle 80% of its filled states, over all its element's atoms, and its marks are the means around their 10% and 90% points. Its count includes its share of the bonds, so a formally empty shell has one too.", "In our tests against measurement (in arXiv:1505.05245 and arXiv:2007.11150), r²SCAN put the d states of Zn and Cd 1.6 to 3.2 eV too high.", "Energies are from the valence-band top, and states are counted down to −17 eV. A shell may have gaps between its marks, so its centre is a mean and needn't be a level. Weight in a distant band can pull a mark far out, and the centre too.", "The shares of the highest filled and the lowest empty state are means over any states that are degenerate with them. Those within 0.3 eV can differ, since a flatter band nearby can outweigh that state.", "These states are calculated without spin–orbit coupling, which would split Te 5p.", "The remaining notes are on the crystal's structure and ground state.", "The gap in r²SCAN+rVV10 is typically 20 to 30% too narrow, by our tests.", "With spin–orbit coupling a gap in r²SCAN+rVV10 is usually too narrow, so it needn't be nearer the real one than the gap without."], "caution": "Some of these results are doubtful; see the notes after them.", "values": {"filled_shells": {"Zn 3d": {"electrons_per_atom": 10.0, "centre_eV": -7.05, "lower_mark_eV": -7.2, "upper_mark_eV": -6.8}, "Te 5s": {"electrons_per_atom": 1.6, "centre_eV": -11.38, "lower_mark_eV": -12.0, "upper_mark_eV": -8.4}, "Te 5p": {"electrons_per_atom": 4.6, "centre_eV": -2.79, "lower_mark_eV": -5.3, "upper_mark_eV": -1.0}}, "shares_within_0.3_eV_of_the_valence_band_top_percent": {"Te 5p": 91, "Zn 3d": 3, "the rest": 5}, "shares_within_0.3_eV_of_the_conduction_band_bottom_percent": {"Te 5p": 10, "Te 5s": 10, "the rest": 79}, "shares_of_the_highest_filled_state_percent": {"Te 5p": 93, "Zn 3d": 3, "the rest": 3}, "shares_of_the_lowest_empty_state_percent": {"Te 5s": 14, "Te 5p": 8, "the rest": 78}}, "structure": {"cell": {"a": 4.146, "c": 20.369}, "sites": [["Zn", "3a", 0, 0, 0], ["Be", "3a", 0, 0, 0.4988], ["Te", "3a", 0, 0, 0.1286], ["Te", "3a", 0, 0, 0.6184]], "relaxed_in": "r²SCAN+rVV10", "starting_structure": "a calculated one from the Alexandria database"}, "ground_state": {"method": "r²SCAN+rVV10", "program": "our DFT code", "energy_above_hull_meV_per_atom": 28, "magnetic_order": "none"}, "notes_on_the_results": {"notes": ["The rest of the states lies in shells that aren't named, such as most elements' outer s, or in no orbital, as between the atoms. At the conduction-band bottom it is so large that the named shells are a poor description. Most metals' empty p shells aren't projected on, so their neighbours' counts and shares take in part of that weight."]}, "run_times": {"this_property": ["Our DFT code, r²SCAN+rVV10 single point with density of states (4 atoms, 7×7×7 k-mesh, 16×16×16 k-mesh for the density of states): 18 s on 16 vCPUs (AMD EPYC)."]}}